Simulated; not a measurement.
{"formula": "Sr5Zn2Sn", "space_group": "I4/mcm", "property": "magnetic ground state among collinear orders", "method": {"name": "r²SCAN", "program": "dft", "known_error": "On metals with no moment on V to Ni or in an f shell in our tests, it told rightly whether a magnet has a net moment or is an antiferromagnet in 4 of 7, gave moments to 7 of 18 that have no magnetic order, and made weak magnets' moments several times too large. Its competing phases and elements may have used any of our builds. Put on one zero, their energies agreed within 0.13 meV per atom in nine of ten, but about one magnetic run in fifty ended in another state."}, "notes": ["The moments are spins alone, and a site's is that within a sphere whose radius is about 0.4 of its atom's shortest bond.", "A label such as Sr2 counts that element's sites, in the structure's order.", "The values with spin–orbit coupling rest on a further run, with no atom moved and the spins started along c. All the others leave it out.", "The polarisation is averaged over about 0.1 eV.", "r²SCAN can give a metal moments that are too large, or that the real one lacks, and can choose the wrong order."], "caution": "Some of these results are doubtful; see the notes after them.", "values": {"magnetic_order": "ferromagnetic", "kind_of_order_is_decided_in_this_method": true, "net_moment_μB_per_formula_unit": 0.75, "magnetisation_T": 0.03, "site_moments_μB": {"Sr2": [0.06, 0.02], "Zn": [0.04, -0.04]}, "spin_polarisation_at_fermi_level_percent": 35, "with_spin_orbit": {"net_spin_moment_μB_per_formula_unit": 0.89}, "without_it_on_the_same_k_points": {"net_spin_moment_μB_per_formula_unit": 0.89}, "list_of_orders": [{"order": "parallel spins with another filling of the orbitals", "energy_meV_per_magnetic_atom": -5.7}, {"order": "parallel spins", "energy_meV_per_magnetic_atom": 0}, {"order": "no moments", "energy_meV_per_magnetic_atom": 22}]}, "structure": {"cell": {"a": 8.418, "c": 16.311}, "sites": [["Sr", "4c", 0, 0, 0], ["Sr", "16l", 0.1777, 0.6777, 0.1445], ["Zn", "8h", 0.395, 0.895, 0], ["Sn", "4a", 0, 0, 0.25]], "relaxed_in": "r²SCAN", "starting_structure": "a calculated one from the Alexandria database"}, "ground_state": {"method": "r²SCAN", "program": "dft", "energy_above_hull_meV_per_atom": 19}, "notes_on_the_results": {"notes": ["By their coarse meshes of k-points, the list's energies can be several meV off.", "This is the lowest state found from eight collinear starts. The list's distances and energies, per Zn, are from rougher runs with fewer k-points, on the structure relaxed from parallel spins. With the two compared states relaxed and with the full k-points, the best other state lies 27 meV per Zn higher. Most of the moment lies outside the spheres of the atoms that count as magnetic, so these energies aren't couplings between those atoms' spins.", "In its magnetic order, a distortion shifts atoms by up to 0.01 Å, which is averaged out in the structure that is given."]}}